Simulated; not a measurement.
{"formula": "CdNpMoO6", "space_group": "P4_2nm", "property": "electric field gradients and quadrupole couplings", "method": {"name": "r²SCAN+U (U = 1 eV on Np and 2.7 eV on Mo)", "program": "dft", "known_error": "In our tests on 74 crystals, none a known magnet or with a U, 83 quadrupole couplings lay typically 10% from the measured ones, but small ones can be far off, and in four salts with nearly degenerate d orbitals Fe's Mössbauer splittings were mostly 1.6 to 3 times too large."}, "notes": ["The gradients are for atoms at rest. Vzz is the tensor's principal value of largest size. A coupling is the size of eQVzz/h, for the isotope's tabulated quadrupole moment Q (Stone, IAEA, INDC(NDS)-0833, 2021). A site's number counts its element's sites in the structure's order.", "Spin–orbit coupling is left out, which can move the gradients at and beside Np. In our tests it moved some heavy elements' by next to nothing, and Bi's in Bi₂Se₃ by over half.", "The gradients are those of the magnetic state, whose order, uneven filling of the orbitals or slight distortion can give a site a gradient or an asymmetry that the structure's symmetry forbids. Where it makes a site's atoms differ, the largest is given. An NQR line leaves out the hyperfine field of that order, which would split it.", "The remaining notes are on the crystal's structure and ground state.", "The ground state's moments on neptunium are the spins alone, without the orbital moments that spin–orbit coupling brings. The real moments on neptunium, and their order, may be quite different, or they may vanish.", "The gap in r²SCAN+U may be too narrow, but a U on Mo or W can also open a gap in a crystal that is really a metal.", "r²SCAN+U can choose the wrong magnetic order, or give one to a crystal that really has none."], "caution": "Some of these results are doubtful; see the notes after them.", "values": {"sites": {"Cd": {"Vzz_1e21_V_per_m2": -5.99, "asymmetry": 0.98}, "Np": {"Vzz_1e21_V_per_m2": null}, "Mo": {"Vzz_1e21_V_per_m2": -9.36, "asymmetry": 0.5, "isotope": "95Mo", "quadrupole_coupling_size_MHz": 4.98, "highest_NQR_line_MHz": 1.43}, "O1": {"Vzz_1e21_V_per_m2": -3.34, "asymmetry": 0.38, "Vzz_axis": "at right angles to c", "isotope": "17O", "quadrupole_coupling_size_MHz": 2.07, "highest_NQR_line_MHz": 0.605}, "O2": {"Vzz_1e21_V_per_m2": -4.51, "asymmetry": 0.73, "Vzz_axis": "at right angles to c", "isotope": "17O", "quadrupole_coupling_size_MHz": 2.79, "highest_NQR_line_MHz": 0.773}, "O3": {"Vzz_1e21_V_per_m2": -5.12, "asymmetry": 0.49, "Vzz_axis": "at right angles to c", "isotope": "17O", "quadrupole_coupling_size_MHz": 3.17, "highest_NQR_line_MHz": 0.911}}}, "structure": {"cell": {"a": 4.885, "c": 9.918}, "sites": [["Cd", "2a", 0, 0, 0], ["Np", "2a", 0, 0, 0.3304], ["Mo", "2a", 0, 0, 0.6608], ["O", "4c", 0.1807, 0.1807, 0.5034], ["O", "4c", 0.2035, 0.2035, 0.8193], ["O", "4c", 0.2138, 0.2138, 0.18]], "relaxed_in": "r²SCAN+U (U = 1 eV on Np and 2.7 eV on Mo)", "starting_structure": "a calculated one from the Alexandria database"}, "ground_state": {"method": "r²SCAN+U", "program": "dft", "energy_above_hull_meV_per_atom": 201, "magnetic_order": "ferromagnetic"}, "notes_on_the_results": {"notes": ["In 10²¹ V/m², Vzz comes out as +33.2 (asymmetry 0.34) at Np. That isn't given as a value, since the f shell may be partly filled, and this calculation can't be relied on for which of its orbitals are filled.", "By Löwdin's projections, O1's p orbital along the axis of Vzz holds 1.68 electrons, and the two across it 1.60 each on average; O2's p orbital along the axis of Vzz holds 1.69 electrons, and the two across it 1.59 each on average; O3's p orbital along the axis of Vzz holds 1.71 electrons, and the two across it 1.59 each on average. These counts move charge from anions to cations, so they compare only between sites with like neighbours, and to about 0.03 electron. In our tests an imbalance of under 0.2 electron followed the gradient poorly.", "Where the asymmetry is near 1, Vzz's sign and axis say little.", "The remaining notes are on the crystal's structure and ground state.", "The gap depends on the magnetic order: on the k-points of the final runs in r²SCAN+U, an order with opposed spins at +15.8 meV per Np or Mo atom has a gap about 0.6 eV wider than the given order's.", "The electrons with a U may settle in several states, and this is the lowest that a search found in this cell."]}, "run_times": {"this_property": ["r²SCAN+U single point with electric field gradients (18 atoms, 192 k-points, spin-polarised): 45 s on 16 vCPUs (Intel Xeon).", "r²SCAN+U single point (18 atoms, 192 k-points, spin-polarised): 46 s on 16 vCPUs (Intel Xeon).", "Together these used 24 vCPU-minutes."]}}